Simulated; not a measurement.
{"formula": "Nb3V2Mo3", "space_group": "Immm", "property": "plasma frequency and Fermi velocity", "method": {"name": "r²SCAN", "program": "The DFT code and BoltzTraP2 26.3.1", "known_error": "In our tests on 28 metals, its plasma frequencies missed the measured ones by 13% in the median and were mostly too high, most of all in the magnets Fe and FeSn, at 1.7 and 2.6 times the measured."}, "notes": ["BoltzTraP2 interpolated the bands from 792 irreducible k-points. The sums over the Fermi surface are at 300 K, without spin–orbit coupling. The plasma frequency is Drude's, unscreened. All electrons are taken to have one mean free path λ, which isn't calculated. Correlations that make electrons heavier are left out."], "structure": {"cell": {"a": 3.178, "b": 4.534, "c": 17.639}, "sites": [["Nb", "2a", 0, 0, 0], ["Nb", "4j", 0.5, 0, 0.3714], ["V", "4i", 0, 0, 0.246], ["Mo", "2c", 0.5, 0.5, 0], ["Mo", "4j", 0.5, 0, 0.1325]], "relaxed_in": "r²SCAN", "starting_structure": "a calculated one from the Alexandria database"}, "values": {"plasma_frequency_eV": 5.97, "rms_fermi_velocity_1e5_m_per_s": 5.26, "resistivity_times_mean_free_path_1e-16_ohm_m2": 7.85, "lowest_plasma_frequency_eV": 4.37, "highest_plasma_frequency_eV": 7.16, "resistivity_times_mean_free_path_along_best_axis_1e-16_ohm_m2": 5.61, "resistivity_times_mean_free_path_along_worst_axis_1e-16_ohm_m2": 14.6}, "ground_state": {"method": "r²SCAN", "program": "dft", "energy_above_hull_meV_per_atom": 29, "magnetic_order": "none"}, "notes_on_the_results": {"notes": ["The plasma frequency is 7.16 eV along a, 6.06 along b and 4.37 along c, with a root mean square of 5.97. On their own k-mesh, these sums have 0.79 states per eV and atom at the Fermi level.", "The resistivity times λ is 5.61 × 10⁻¹⁶ Ω m² along a, 7.37 along b and 14.6 along c, with a harmonic mean of 7.85."]}, "run_times": {"this_property": ["r²SCAN single point with band energies (8 atoms, 400 k-points, bands at 120 k-points): 20 s on 4 vCPUs (AMD EPYC).", "r²SCAN single point with band energies, 4 runs (8 atoms, 400 k-points): from 11 s (bands at 278 k-points) to 17 s (bands at 792 k-points) on 16 vCPUs (AMD EPYC), summing to 53 s.", "BoltzTraP2, band interpolation and Boltzmann transport, 3 runs (8 atoms, 10 bands): from 8 s (120 irreducible k-points) to 11 s (792 irreducible k-points) on 4 vCPUs (AMD EPYC), summing to 28 s.", "Together these used 17 vCPU-minutes."]}}